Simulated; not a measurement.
{"formula": "NbVW4", "space_group": "P4/mmm", "property": "Bader charges", "method": {"name": "r²SCAN, with Bader's analysis of the density", "program": "our DFT code", "known_error": "In our tests on over 100 crystals, our DFT code's and VASP's mean charges of an element differed by 0.01 e in the median, and by about 0.3 e at most, in perchlorates, where our DFT code's match a calculation with all the electrons."}, "notes": ["A Bader charge is not an oxidation state: in a salt it's usually smaller, and in an alloy it also counts how the atoms share the space.", "Our own script averages the atoms' charges, and gives any maximum of the density on a bond between two like atoms of a non-metal or metalloid to those atoms.", "Electrons between the atoms, as in an electride, count as an atom's unless the density has a maximum there.", "The values leave out spin–orbit coupling."], "values": {"mean_charges_e": {"Nb": 0.7, "V": 0.79, "W": -0.37}, "mean_basin_volumes_Å3": {"Nb": 13.9, "V": 10.4, "W": 17.5}}, "structure": {"cell": {"a": 3.154, "c": 9.474}, "sites": [["Nb", "1a", 0, 0, 0], ["V", "1d", 0.5, 0.5, 0.5], ["W", "2g", 0, 0, 0.3392], ["W", "2h", 0.5, 0.5, 0.1748]], "relaxed_in": "r²SCAN", "starting_structure": "a calculated one from the Alexandria database"}, "ground_state": {"method": "r²SCAN", "program": "our DFT code", "energy_above_hull_meV_per_atom": 14, "magnetic_order": "none"}, "run_times": {"this_property": ["Our DFT code, r²SCAN single point with Bader charges (6 atoms, 968 k-points): 30 s on 4 vCPUs (AMD EPYC)."]}}